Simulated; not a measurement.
{"formula": "CaMnOSe", "space_group": "Pca2_1", "property": "effective masses", "method": {"name": "r²SCAN without spin–orbit coupling or phonons, as the bare bands' conductivity masses, averaged over each edge's carriers at 300 K", "program": "The DFT code and BoltzTraP2 26.3.1", "known_error": "We have no test on magnets or on bands as narrow as its holes', whose masses depend strongly on the functional, and whose real carriers often hop as small polarons."}, "notes": ["A carrier's mass is the harmonic mean over directions.", "The distance to the next band is the least at one k-point, among the states within 0.1 eV of the edge.", "The moments are held in their order, which a real crystal may have lost at 300 K. Another order, even of nearly the same energy, can halve or double a heavy mass.", "Coordinates of k are in the reciprocal axes of the conventional cell.", "The remaining notes are on the crystal's structure and ground state.", "r²SCAN can choose the wrong magnetic order, or give one to a crystal that really has none."], "caution": "Some of these results are doubtful; see the notes after them.", "values": {"electron_mass_mₑ": 0.43, "electron_masses_by_direction_mₑ": {"along b": 0.34, "along c": 0.49, "along a": 0.51}, "electron_density_of_states_mass_mₑ": 0.44, "effective_density_of_conduction_states_at_300_K_per_cm3": 7.3e+18, "conduction_bottom_at": "Γ", "distance_to_the_next_conduction_band_of_its_spin_eV": 0.04, "hole_mass_mₑ": 4.5, "hole_masses_by_direction_mₑ": {"along c": 2.7, "along a": 3.7, "along b": 37}, "hole_density_of_states_mass_mₑ": 4.5, "effective_density_of_valence_states_at_300_K_per_cm3": 2.4e+20, "valence_top_at": "zone-boundary point k = (0.5, 0, 0)", "distance_to_the_next_valence_band_of_its_spin_eV": 0.04}, "structure": {"cell": {"a": 5.963, "b": 9.027, "c": 5.845}, "sites": [["Ca", "4a", 0.0055, 0.1722, 0], ["Mn", "4a", 0.1028, 0.435, 0.3944], ["O", "4a", 0.0907, 0.4179, 0.0462], ["Se", "4a", 0.0107, 0.8368, 0.0006]], "relaxed_in": "r²SCAN", "starting_structure": "a calculated one from the Open Quantum Materials Database"}, "ground_state": {"method": "r²SCAN", "program": "dft", "energy_above_hull_meV_per_atom": 7, "magnetic_order": "antiferromagnetic"}, "notes_on_the_results": {"notes": ["HSE06 puts the valence top at Γ, so the holes' masses may differ from these.", "The remaining notes are on the crystal's structure and ground state.", "A non-collinear magnetic order, of which none was calculated, is likely to be lower.", "Without a U, the gap in r²SCAN of a compound with moments on an open d shell can be several times too narrow."]}, "run_times": {"this_property": ["r²SCAN single point with band energies, 6 runs (16 atoms, 120 k-points, spin-polarised): from 45 s (bands at 238 k-points) to 2.4 min (bands at 320 k-points) on 16 vCPUs, summing to 8.6 min.", "BoltzTraP2, band interpolation and Boltzmann transport (16 atoms, 12 bands, 737 irreducible k-points): 35 s on 4 vCPUs (AMD EPYC).", "Together these used 2.3 vCPU-hours."]}}